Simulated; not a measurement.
{"formula": "Zr6O11", "space_group": "Pmm2", "property": "surface energy and band edges", "of": {"face": "(1 0 0)", "terminations": ["Zr2O4 (out of Zr3O6), with Zr3O5 at 1.79 Å beneath it as cut", "ZrO2 (out of Zr3O6), with Zr3O5 at 1.79 Å beneath it as cut"]}, "method": {"name": "r²SCAN on a slab, with HSE06 for the band edges that are marked so", "program": "dft", "known_error": "In our tests on ten faces, ionisation energies were on average 0.4 eV off in HSE06 and 0.8 in r²SCAN, and up to 1.1 and 1.7 too low (MgO), and seven faces' affinities 0.3 and 0.4 eV off on average, and up to 0.9 and 1.2; the surface energy is untested."}, "notes": ["The cut shares one plane's atoms unevenly between the two sides, and a face that ends in a whole plane can have very different values.", "The cut breaks 19.6 Zr–O (2.06 to 2.43 Å) bonds per nm², for the two new faces together.", "The slab's two sides differ, so its energy and stress are their means, and any pair of numbers is in the order of the terminations.", "The slab is bare and stoichiometric. A learned potential (PET-OMat) chose its cut and starting positions, from which r²SCAN relaxed it, with its middle held. A reconstruction may have been missed."], "caution": "Some of these results are doubtful; see the notes after them.", "values": {"mean_surface_energy_J_per_m2": 1.35, "ionisation_energy_eV": [2.98, 3.23], "electron_affinity_eV": [2.3, 2.55], "ionisation_energy_hse06_eV": [3.12, 3.4], "electron_affinity_hse06_eV": [1.96, 2.24], "mean_tensile_surface_stress_averaged_over_directions_N_per_m": 3.2, "outer_atoms_move_out_from_slab_middle_A": [{"Zr": {"least": -0.28, "greatest": -0.15}, "O": {"least": -0.09, "greatest": 0.15}}, {"Zr": -0.39, "O": -0.18}]}, "structure": {"cell": {"a": 3.587, "b": 3.604, "c": 15.612}, "sites": [["Zr", "1a", 0, 0, 0], ["Zr", "1a", 0, 0, 0.3313], ["Zr", "1a", 0, 0, 0.6645], ["Zr", "1d", 0.5, 0.5, 0.1665], ["Zr", "1d", 0.5, 0.5, 0.4969], ["Zr", "1d", 0.5, 0.5, 0.8319], ["O", "1b", 0, 0.5, 0.0655], ["O", "1b", 0, 0.5, 0.2337], ["O", "1b", 0, 0.5, 0.3972], ["O", "1b", 0, 0.5, 0.5641], ["O", "1b", 0, 0.5, 0.7311], ["O", "1b", 0, 0.5, 0.8984], ["O", "1c", 0.5, 0, 0.1046], ["O", "1c", 0.5, 0, 0.4311], ["O", "1c", 0.5, 0, 0.5989], ["O", "1c", 0.5, 0, 0.7669], ["O", "1c", 0.5, 0, 0.9351]], "relaxed_in": "r²SCAN", "starting_structure": "a calculated one from the Alexandria database", "slab": {"atoms": 85, "thickness_A": 17.9, "surface_cell": {"a": 3.6, "b": 15.61, "gamma": 90.0}}}, "ground_state": {"method": "r²SCAN", "program": "dft", "energy_above_hull_meV_per_atom": 82, "magnetic_order": "none"}, "notes_on_the_results": {"notes": ["The surface energy isn't converged with thickness: a thinner slab gives 1.52 J/m².", "Another cut of this face gives 1.48 J/m², as the mean of its two sides.", "The remaining notes are on the crystal's structure and ground state.", "Learned potentials relaxed some other structures of this formula and put them higher, and DFT didn't calculate them, so one may still be lower.", "At its size, the gap in r²SCAN is typically 20 to 40% too narrow, by our tests, and can be under half the real one."]}, "run_times": {"this_property": ["The learned potential PET-OMat, first guess at the structure, which DFT may not use (17 atoms): 10 s on 4 vCPUs (AMD EPYC).", "The learned potential PET-OMat, screening and relaxations of candidate slabs, 5 runs (at most 128 atoms): from 70 s (1 face) to 5.3 min (13 faces) on 16 vCPUs, summing to 13 min.", "r²SCAN single point, 23 runs: from 14 s (51 atoms, 10 k-points, cell with vacuum) to 13 min (170 atoms, 32 k-points, cell with vacuum) on 16 vCPUs (AMD EPYC), summing to 35 min.", "r²SCAN single point, 4 runs: from 25 s to 31 s (both of those: 17 atoms, 160 k-points) on 4 vCPUs (AMD EPYC), summing to 1.9 min.", "r²SCAN single point, 2 runs: 20 s (17 atoms, 192 k-points) and 70 s (34 atoms, 80 k-points) on 4 vCPUs (AMD EPYC).", "r²SCAN relaxation in a fixed cell, 8 runs (14 k-points, cell with vacuum): from 29 s (51 atoms, 7 steps) to 4.0 min (85 atoms, 10 steps) on 16 vCPUs (AMD EPYC), summing to 16 min.", "r²SCAN single point with band energies, 4 runs (85 atoms, 16 k-points, cell with vacuum): from 1.8 min to 2.1 min (both of those: bands at 21 k-points) on 16 vCPUs (AMD EPYC), summing to 8.0 min.", "r²SCAN single point with band energies (17 atoms, 98 k-points, bands at 1 k-point): 15 s on 4 vCPUs (AMD EPYC).", "HSE06 single point with band energies (17 atoms, 98 k-points, bands at 6 k-points): 49 s on 16 vCPUs (AMD EPYC).", "HSE06 single point, 4 runs (51 atoms, cell with vacuum): from 62 s (5 k-points) to 3.2 min (10 k-points) on 16 vCPUs, summing to 8.0 min.", "Together these used 22 vCPU-hours.", "These runs were for 6 cuts of its faces together."]}}